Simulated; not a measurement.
{"formula": "SiC", "space_group": "F-43m", "property": "point defect", "of": {"defect": "interstitial Pt"}, "method": {"name": "r²SCAN supercell at one k-point, searched from several starting structures in PBEsol, corrected for its size, and set against HSE06's band edges, with the energies of the states that are stable or nearly so from a larger supercell of 144 atoms", "program": "VASP 6.6.1, with our DFT code for the band edges and the permittivity, and pydefect 0.10.1 for the correction", "known_error": "Twenty-nine levels of Ti to Cu, nearly all in tetrahedral semiconductors, were 0.2 eV from measured ones on average, but both in gaps of over 3.5 eV were 0.8 too high; formation energies were 0.5 eV off for Schottky and Frenkel pairs, nearly all in halides, and a like calculation of neutral oxygen vacancies was 0.8 eV off; those tests had no larger supercell and no 4d or 5d guest."}, "notes": ["Spin–orbit coupling is left out, though it is strong in the 5d shell of Pt, so any level or spin that involves that shell is less sure.", "The remaining notes are on the crystal's structure and ground state.", "The gap in r²SCAN is typically 20 to 30% too narrow, by our tests."], "caution": "Some of these results are doubtful; see the notes after them.", "values": {"host_band_gap_eV": 2.23, "stable_charges": [2, 1, 0], "further_charges_may_be_stable": true, "transition_levels": [{"charges": "+2/+1", "above_valence_band_eV": 0.92, "below_conduction_band_eV": 1.31}, {"charges": "+1/0", "above_valence_band_eV": 1.35, "below_conduction_band_eV": 0.88}], "formation_energy_with_fermi_level_at_valence_band_top_eV": {"+3": 7.94, "+2": 7.33, "+1": 8.25, "0": 9.61}, "formation_energy_with_fermi_level_in_mid_gap_eV": 9.37, "growth_for_these_energies": {"favours_the_defect": "most", "chemical_potentials_from_elements_at_0_K_eV": {"Pt": -0.85}, "in_equilibrium_with": ["elemental C", "solid Pt₂Si from the Materials Project"]}, "unpaired_electrons": {"+2": 0, "+1": 1, "0": 0}, "capture_of_a_carrier": {"charge_before": 2, "captures": "electron", "zero_phonon_line_eV": 1.31, "relaxation_energy_eV": 0.48, "mean_phonon_energy_meV": 71, "huang_rhys_factor": null, "classical_barrier_to_nonradiative_capture_eV": 0.35, "emission_peak_if_radiative_eV": 0.83, "emission_width_at_300_K_eV": 0.47}}, "structure": {"cell": {"a": 4.356}, "sites": [["Si", "4a", 0, 0, 0], ["C", "4c", 0.25, 0.25, 0.25]], "relaxed_in": "r²SCAN", "starting_structure": "a measured one from the Crystallography Open Database"}, "ground_state": {"method": "r²SCAN", "program": "our DFT code", "energy_above_hull_meV_per_atom": 0, "magnetic_order": "none"}, "notes_on_the_results": {"notes": ["Charges from +4 to 0 were calculated, in a supercell of 72 atoms whose images lie 9.7 Å apart. There, at one mean-value k-point, away from Γ, VASP relaxed 17 defect structures with PBEsol, and then, with r²SCAN, the best at each charge that the defect held. A relaxation stops, often at its first step in the second functional, once it is predicted to gain under 4 meV more in the first or 8 meV in the second, and that gain is counted. One that runs out of steps may have up to 50 meV left. The size correction (after Kumagai and Oba) uses a static permittivity of 9.8.", "Aligned by the mean electrostatic potential, HSE06's valence-band top lies 0.50 eV below r²SCAN's, and its conduction-band bottom 0.01 eV above r²SCAN's, whose gap is 1.72 eV with the supercell's settings. Unless it is said below, a deep level stays put while those edges move, so its depth changes by that edge's shift.", "With r²SCAN, VASP also relaxed the states that are stable or nearly so in a larger supercell, of 144 atoms whose images lie 12.7 Å apart, and corrected them likewise. That changed their energies by −0.11 eV at +2, −0.13 eV at +1 and −0.07 eV at 0. The results include those changes, while the structures, the relaxation that follows a capture and any other state's energy are the first cell's. Counting from the valence-band top, the first cell alone gave (+2/+1) at 0.93 eV; (+1/0) at 1.29 eV. A still larger cell might move the formation energy by up to as much again, either way.", "At a charge of +2, it has 3 C at 1.86 to 2.18 Å and 2 Si at 2.18 Å. At a charge of +1, with one unpaired electron and 63% of the atoms' spin on one C and one Pt, it has 4 C at 1.98 to 2.31 Å and 3 Si at 2.12 to 2.34 Å. At a charge of 0, it has 4 C at 2.01 to 2.31 Å and 5 Si at 2.13 to 2.39 Å.", "From its element at 0 K, whatever else that would form, it costs 0.85 eV less.", "At a charge of +2 the defect can capture an electron from the conduction-band bottom, which frees 1.31 eV. The atoms then move, by 9.1 amu^½ Å in mass-weighted distance, and give 0.48 eV to phonons, so the emission peaks at 0.83 eV. Of that relaxation, 0.10 eV is the correction for the cell's size, mostly for the ions' polarisation beyond it. The motion and its forces are only those within the cell. By the forces that set off that motion, the phonons' mean energy is 71 meV, and so the Huang–Rhys factor is 6.8. That makes the band 0.44 eV wide at half its height in the cold, and 0.47 eV at 300 K. The two states' parabolas cross 0.35 eV up, which is the classical barrier to capture without light. Any error in HSE06's gap passes into these energies. Stiff modes rule the phonons' mean energy, and far softer ones the atoms' motion, so that Huang–Rhys factor can't be trusted. This isn't the light of a transition within Pt's own d or f shells, which wasn't calculated. In our tests in GaN, this method's emission peaks were 0.15 to 0.9 eV too low.", "Where Pt has a partly filled d or f shell, its levels are less sure, since r²SCAN misplaces such a shell. No run was made at a negative charge, since the search stops where PBEsol shows no level of the defect's own for more electrons, so such a state isn't ruled out.", "With the Fermi level at the valence-band top, the formation energy is 8.41 eV at a charge of +4. By these runs that charge is never stable, and in a larger cell the defect may not keep it.", "The size correction reaches 2.8 eV in the first supercell, so the energy at a charge of +3 is less sure. Each charge's spin was chosen at a k-point that splits degenerate levels, and in PBEsol unless another came close there, so a higher one may be the true one. Only its likeliest places were calculated, so a lower one may have been missed. Only the nearest neighbours are listed, so longer bonds may be left out.", "The functionals r²SCAN, HSE06 and DD-RSH-CAM agree that this defect can turn positive (a donor level), and that it is stable at a charge of +2, +1 and 0. A level counts here however deep it is, and needn't dope the crystal. Further charges may be stable in each. Of the levels that can be compared, (+1/0) differs most: r²SCAN, HSE06 and DD-RSH-CAM put it 61%, 54% and 55% of the way up their gaps, and differ by 7% of the gap. These results aren't independent: each hybrid starts from r²SCAN's structures and spins and tries no other charge, and r²SCAN takes HSE06's band edges.", "Across a series of dopants between the atoms in this crystal, r²SCAN, HSE06 and DD-RSH-CAM agree on the trend of the levels that all three give as values. Among 9 dopants, 35 pairs of those levels have the same charges and lie at least 5% of the gap apart in some functional, and all three put 35 of these pairs in the same order. That leaves out any level that one of them doesn't settle, on which they may agree less. On whether a dopant can turn positive, negative, both or neither anywhere in the gap, they agree for 9 of the 9 whose stable charges all three give."]}, "run_times": {"this_property": ["Our DFT code, r²SCAN single point (2 atoms, 432 k-points): 3 s on 4 vCPUs (AMD EPYC).", "Our DFT code, HSE06 single point with band energies (2 atoms, 432 k-points, bands at 1 k-point): 4 s on 16 vCPUs (AMD EPYC).", "Our DFT code, r²SCAN single point with band energies (2 atoms, 10×10×10 k-mesh, bands at 4 k-points): 3 s on 4 vCPUs (AMD EPYC).", "Our DFT code, r²SCAN DFPT Γ-point phonons, permittivity and Born charges with their ground state (2 atoms, 432 k-points, further k-points of its own for the field's response): 5 s on 4 vCPUs (AMD EPYC).", "pydefect, finite-size charge corrections, 22 runs: 2 to 3 s each on 4 vCPUs (AMD EPYC), summing to 56 s.", "Its runs, timed or not, include those on the perfect crystal, and any on an element, but not those behind its hull of competing phases."]}}